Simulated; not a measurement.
{"material": "amorphous SiO₂/largely crystalline HfO₂ with an oxide layer of Mo, at 10.9×10¹⁴ cations/cm²", "family": "thinner and thicker dipole layers between amorphous silica and largely crystalline hafnia", "design": {"dopant": "Mo", "codopant": null, "share": 50, "cations": 12}, "added_cations_1e14_per_cm2": {"Mo": 10.88}, "method": "Learned potentials made this structure. NEP89 quenched the two films, and PET-MAD relaxed them, and then, with every mass set to 25 u, melted the middle of the stack at 5000 K, held it at 3200 K for 4.5 ps, cooled it to 1400 K in 9 ps and then to 100 K, and relaxed it. r²SCAN at 500 eV (PAW, Γ point, dipole correction) then relaxed it for up to 12 steps, towards 0.12 eV/Å. Atoms tagged 0 stayed where the potentials put them, and those tagged 2 moved as one body. The undoped stacks' and crystalline oxides' values were calculated beforehand in the DFT code, with the same PAW files. A threshold shift is the vacuum step of a blank, which is the same stack with a layer of HfO₂, less this stack's. The blank's layer has as many cations as this one. What HSE06 adds to the blank is taken from a blank with eight. No cell was tested for whether bonds still join the silica to the hafnia.", "check_against_measurements": "At this dose the method failed its check. With La, Al and Y, mean shifts from the blank were 0.37 V off, where predicting no shift gives 0.29, though the three came out in the measured order. From the stack with no layer, which wasn't the check's zero, they were 0.20 V off. The measured values were interpolated or scaled from other doses, and the other elements and quantities are unchecked at this one. No measured shift was compared for Mo.", "limits": "There is no silicon channel, gate metal or fixed charge, and the layer was put at the interface by hand. The potentials have no explicit long-range electrostatics. PET-MAD's energies favour large dipoles more than r²SCAN's do, so it probably exaggerates differences between layers. The slab's free faces can set its gap. The melt's height is fixed by an assumed volume for each oxide, which the added thickness mostly repeats.", "note": "This is one small glass. Its step scatters from glass to glass by 0.6 to 1.2 V, depending on the layer, so only the mean of many is a prediction. A state's shares are as the DFT code divides it among the atoms, and another division would give other shares.", "zero_of_the_shifts": "The blank only adds HfO₂ to HfO₂, which should shift nothing, yet its vacuum step lies 0.41 ± 0.05 V from that of the stack with no layer, for an unknown cause. So the zero of these shifts is unsure by about that much, and those from the blank were mostly more negative than the measured ones.", "threshold_shift_of_all_cells_V": {"mean": -0.455, "standard_error": 0.092, "cells": 126, "mean_from_the_stack_with_no_layer": -0.041}, "r2SCAN": {"vacuum_step_hafnia_less_silica_eV": -0.539, "slab_gap_eV": 1.401, "highest_filled_state_shares": {"O": 0.95, "Si": 0.0, "Hf": 0.05, "Mo": 0.0}, "lowest_empty_state_shares": {"O": 0.39, "Si": 0.0, "Hf": 0.02, "Mo": 0.59}, "threshold_shift_V": -1.344, "largest_force_left_eV_per_angstrom": 0.141, "dopants": {"Mo": {"effective_coordination_number": 3.97, "oxygen_bond_angstrom": 1.793, "share_of_its_oxygens_on_Si": 0.13, "share_of_its_oxygens_on_Hf": 0.49}}, "Si_O_Si_bridges": 45, "oxygens_on_one_Si": 6, "O_O_bonds": 0}, "structure_from_the_learned_potentials": {"cell_angstrom": [10.5, 10.5, 33.0], "elements": "O O O Si O O O Si Si Si O O O O Si O O O O O O O O O O Si Si O O O Si Si O Si O O Si O O O Si Si Si O Si O O Si O O O O O O O O Si O Si O O Si Si O Si O Si Si O Si O O O Hf O O Hf O O Hf O O O Hf O O Hf Hf Hf O O Hf Hf O O O Hf Hf O O O O O O O Hf O Hf Hf Hf O O O O O O O Hf O O Hf O O Hf O Hf O O O Hf Hf O Hf O O O O O O O O Hf Hf O O O O O O O O O O O Mo Mo Mo O O O O Mo Mo O Mo O O O O O O Mo O O O O O O O O Mo O O O O Mo O O Mo Mo Mo O", "tags": "100111011010110110000010100110101110001000001010011100100010110000110111221221111112122221112211212222122111121212221111221121111111212112222121111111111111111111111111111111111111111111111111", "positions_angstrom": [[8.047, 9.93, 12.213], [8.244, 7.063, 5.181], [1.873, 1.411, 7.0], [4.655, 4.774, 13.349], [9.857, 1.244, 13.216], [2.209, 5.931, 10.065], [1.326, 9.439, 7.269], [8.147, 5.857, 11.077], [9.989, 2.655, 9.668], [7.905, 9.722, 8.476], [7.031, 1.803, 11.66], [9.821, 8.393, 6.459], [7.852, 7.251, 11.823], [3.379, 4.31, 14.27], [4.308, 3.884, 6.389], [6.311, 2.939, 15.633], [5.798, 3.341, 10.002], [9.495, 9.501, 8.806], [7.973, 9.884, 5.266], [5.726, 4.216, 5.666], [7.394, 2.097, 5.533], [3.8, 10.243, 7.494], [1.467, 10.335, 12.163], [7.485, 3.846, 7.583], [7.711, 6.007, 9.502], [7.238, 3.66, 5.97], [0.405, 1.994, 6.749], [0.852, 3.312, 10.309], [7.393, 4.569, 11.706], [1.698, 5.361, 7.736], [4.469, 7.629, 12.649], [2.68, 9.256, 8.117], [3.346, 3.777, 10.573], [1.932, 9.018, 11.315], [9.293, 1.424, 10.509], [7.784, 0.582, 7.596], [1.443, 4.853, 6.206], [3.001, 4.612, 5.695], [5.24, 3.474, 12.606], [8.394, 4.509, 5.191], [8.338, 4.94, 8.44], [3.43, 1.327, 7.39], [1.965, 6.646, 8.675], [0.536, 7.417, 8.732], [7.232, 8.556, 12.52], [4.382, 4.26, 7.993], [9.057, 3.956, 9.51], [0.031, 8.687, 7.862], [7.431, 8.528, 7.438], [2.302, 9.44, 9.76], [0.805, 7.847, 11.514], [5.686, 8.525, 12.038], [0.649, 3.451, 6.113], [0.347, 5.81, 5.402], [7.251, 10.192, 9.877], [4.195, 2.248, 6.302], [9.213, 5.822, 5.717], [9.158, 5.789, 7.344], [6.41, 3.289, 11.504], [9.852, 1.128, 5.869], [5.772, 5.307, 14.405], [1.912, 4.476, 10.782], [8.248, 0.815, 6.042], [3.086, 7.684, 8.057], [8.273, 8.459, 6.022], [10.147, 2.132, 8.145], [0.436, 6.399, 12.175], [4.327, 3.347, 9.353], [3.798, 1.894, 8.862], [7.954, 0.618, 11.065], [4.659, 7.623, 14.259], [4.399, 6.017, 12.308], [9.246, 1.036, 25.543], [5.323, 9.873, 26.244], [4.867, 6.289, 23.552], [4.049, 2.73, 27.442], [5.522, 6.193, 25.931], [9.193, 0.729, 21.24], [9.576, 7.951, 25.034], [2.864, 4.406, 23.645], [5.416, 2.461, 23.745], [9.997, 5.828, 23.799], [5.401, 9.302, 24.121], [2.942, 7.756, 27.188], [10.155, 8.307, 19.134], [1.154, 4.406, 25.748], [5.416, 2.66, 25.901], [7.876, 0.993, 27.079], [0.485, 6.402, 25.731], [4.549, 8.935, 21.721], [2.413, 2.534, 23.88], [9.289, 3.999, 23.112], [2.702, 4.409, 27.051], [3.503, 9.71, 27.636], [9.083, 3.825, 25.238], [7.246, 6.983, 24.924], [0.084, 2.604, 26.008], [1.843, 0.922, 22.82], [6.122, 8.141, 26.733], [6.971, 5.981, 27.429], [3.908, 4.313, 25.406], [6.437, 4.379, 25.524], [5.308, 7.796, 19.458], [8.836, 9.514, 27.042], [1.248, 8.351, 26.278], [0.911, 6.598, 22.227], [8.0, 2.313, 23.15], [2.911, 1.31, 19.804], [5.866, 5.576, 21.959], [8.097, 7.615, 26.603], [10.424, 2.23, 23.424], [9.245, 2.663, 27.561], [9.677, 5.686, 18.33], [1.571, 2.739, 27.613], [1.673, 6.164, 27.492], [1.226, 0.747, 26.073], [8.116, 9.791, 23.404], [8.468, 7.194, 23.307], [0.115, 10.325, 23.524], [9.841, 7.714, 21.973], [10.334, 9.843, 25.48], [3.976, 7.783, 25.53], [2.676, 3.47, 19.34], [3.306, 8.763, 20.106], [6.26, 0.05, 27.819], [8.468, 4.235, 19.156], [2.247, 7.58, 18.773], [6.865, 7.588, 21.941], [6.428, 4.203, 18.275], [6.286, 9.535, 22.402], [0.98, 3.781, 20.401], [0.872, 7.042, 16.628], [8.008, 4.307, 26.927], [10.331, 3.143, 18.821], [6.539, 0.932, 25.515], [2.014, 6.495, 24.076], [7.702, 7.925, 18.122], [6.77, 2.746, 27.409], [9.401, 6.039, 26.939], [3.926, 0.934, 25.566], [4.127, 6.021, 27.45], [3.618, 8.156, 23.484], [2.802, 1.129, 27.212], [7.662, 5.302, 22.869], [2.142, 10.192, 20.902], [9.226, 8.458, 15.73], [2.584, 9.779, 23.685], [1.091, 9.342, 14.664], [1.306, 3.301, 16.433], [3.19, 8.38, 12.082], [7.777, 2.266, 19.576], [1.856, 2.023, 13.993], [1.471, 1.198, 18.145], [0.037, 6.74, 13.746], [5.346, 2.397, 22.034], [7.032, 7.704, 19.645], [0.197, 7.882, 15.207], [3.614, 1.773, 15.989], [9.355, 0.586, 18.179], [6.422, 3.664, 21.322], [2.583, 7.504, 21.74], [4.721, 4.003, 18.822], [0.827, 0.668, 13.756], [6.304, 0.905, 21.589], [7.837, 0.557, 19.216], [7.486, 9.485, 20.329], [0.907, 5.934, 20.216], [4.882, 2.386, 19.573], [0.1, 1.094, 15.764], [7.216, 8.26, 14.149], [4.685, 5.308, 19.97], [9.038, 0.865, 22.935], [9.739, 5.741, 11.331], [8.559, 3.553, 14.225], [3.728, 1.54, 21.744], [8.792, 3.199, 17.018], [5.612, 7.456, 16.626], [1.18, 4.527, 22.361], [1.283, 1.981, 21.073], [6.632, 0.347, 18.082], [7.723, 3.878, 15.654], [9.401, 4.097, 20.999], [3.898, 4.255, 17.1], [3.874, 10.296, 19.027], [7.636, 5.844, 15.802], [2.973, 3.302, 15.808], [1.495, 5.14, 12.224], [4.195, 4.178, 22.211], [6.273, 6.991, 15.173], [0.057, 1.85, 17.374], [0.523, 6.957, 18.661], [7.406, 5.93, 20.039]]}, "structure_after_r2SCAN": {"cell_angstrom": [10.5, 10.5, 33.0], "elements": "O O O Si O O O Si Si Si O O O O Si O O O O O O O O O O Si Si O O O Si Si O Si O O Si O O O Si Si Si O Si O O Si O O O O O O O O Si O Si O O Si Si O Si O Si Si O Si O O O Hf O O Hf O O Hf O O O Hf O O Hf Hf Hf O O Hf Hf O O O Hf Hf O O O O O O O Hf O Hf Hf Hf O O O O O O O Hf O O Hf O O Hf O Hf O O O Hf Hf O Hf O O O O O O O O Hf Hf O O O O O O O O O O O Mo Mo Mo O O O O Mo Mo O Mo O O O O O O Mo O O O O O O O O Mo O O O O Mo O O Mo Mo Mo O", "tags": "100111011010110110000010100110101110001000001010011100100010110000110111221221111112122221112211212222122111121212221111221121111111212112222121111111111111111111111111111111111111111111111111", "positions_angstrom": [[8.271, 10.004, 12.153], [8.244, 7.063, 5.181], [1.873, 1.411, 7.0], [4.885, 5.05, 13.245], [10.061, 1.531, 13.224], [2.254, 5.924, 10.046], [1.326, 9.439, 7.269], [8.222, 5.917, 11.071], [10.042, 2.694, 9.657], [7.905, 9.722, 8.476], [7.074, 1.846, 11.653], [9.821, 8.393, 6.459], [7.828, 7.3, 11.795], [3.588, 4.715, 14.202], [4.308, 3.884, 6.389], [7.289, 3.18, 15.199], [5.845, 3.351, 9.975], [9.495, 9.501, 8.806], [7.973, 9.884, 5.266], [5.726, 4.216, 5.666], [7.394, 2.097, 5.533], [3.8, 10.243, 7.494], [1.45, 10.453, 12.014], [7.485, 3.846, 7.583], [7.746, 6.027, 9.501], [7.238, 3.66, 5.97], [0.405, 1.994, 6.749], [0.907, 3.334, 10.293], [7.526, 4.58, 11.673], [1.698, 5.361, 7.736], [4.641, 7.89, 12.661], [2.68, 9.256, 8.117], [3.402, 3.79, 10.577], [2.035, 9.123, 11.308], [9.342, 1.484, 10.498], [7.784, 0.582, 7.596], [1.443, 4.853, 6.206], [3.001, 4.612, 5.695], [5.322, 3.666, 12.552], [8.394, 4.509, 5.191], [8.338, 4.94, 8.44], [3.43, 1.327, 7.39], [1.965, 6.646, 8.675], [0.536, 7.417, 8.732], [7.397, 8.681, 12.5], [4.382, 4.26, 7.993], [9.123, 4.002, 9.492], [0.031, 8.687, 7.862], [7.431, 8.528, 7.438], [2.372, 9.483, 9.739], [0.998, 7.876, 11.476], [5.842, 8.815, 12.071], [0.649, 3.451, 6.113], [0.347, 5.81, 5.402], [7.276, 10.235, 9.878], [4.195, 2.248, 6.302], [9.213, 5.822, 5.717], [9.158, 5.789, 7.344], [6.485, 3.344, 11.471], [9.852, 1.128, 5.869], [6.028, 5.501, 14.293], [1.967, 4.484, 10.788], [8.248, 0.815, 6.042], [3.086, 7.684, 8.057], [8.273, 8.459, 6.022], [10.147, 2.132, 8.145], [0.563, 6.469, 12.175], [4.358, 3.342, 9.352], [3.798, 1.894, 8.862], [8.019, 0.68, 11.035], [4.905, 7.812, 14.261], [4.617, 6.293, 12.218], [10.326, 1.176, 25.308], [6.403, 10.013, 26.009], [5.832, 6.37, 23.294], [5.129, 2.87, 27.207], [6.602, 6.334, 25.696], [10.212, 0.89, 20.995], [10.643, 8.101, 24.789], [3.957, 4.603, 23.415], [6.542, 2.464, 23.441], [11.059, 5.964, 23.553], [6.467, 9.441, 23.87], [4.022, 7.896, 26.953], [10.925, 8.465, 19.04], [2.234, 4.546, 25.514], [6.496, 2.8, 25.666], [8.956, 1.134, 26.844], [1.564, 6.543, 25.496], [5.547, 9.218, 21.489], [3.51, 2.721, 23.623], [10.298, 4.142, 22.923], [3.782, 4.549, 26.816], [4.583, 9.851, 27.402], [10.158, 3.97, 25.013], [8.316, 7.107, 24.697], [1.164, 2.744, 25.773], [2.897, 1.099, 22.615], [7.201, 8.282, 26.498], [8.051, 6.121, 27.194], [4.988, 4.454, 25.171], [7.516, 4.519, 25.289], [6.24, 8.0, 19.301], [9.916, 9.655, 26.807], [2.328, 8.491, 26.044], [1.962, 6.77, 21.999], [9.05, 2.447, 22.908], [3.854, 1.508, 19.562], [6.934, 5.716, 21.749], [9.177, 7.755, 26.368], [11.482, 2.391, 23.217], [10.325, 2.803, 27.326], [10.604, 5.847, 18.186], [2.651, 2.879, 27.378], [2.752, 6.305, 27.257], [2.306, 0.888, 25.838], [9.149, 9.966, 23.156], [9.516, 7.338, 23.082], [1.162, 10.492, 23.281], [10.89, 7.889, 21.777], [11.413, 9.984, 25.245], [5.056, 7.924, 25.295], [3.569, 3.636, 19.005], [4.268, 8.975, 19.893], [7.34, 0.19, 27.584], [9.378, 4.446, 19.013], [3.062, 7.892, 18.568], [7.833, 7.716, 21.811], [7.263, 4.455, 18.005], [7.319, 9.678, 22.143], [1.948, 3.997, 20.175], [1.456, 7.412, 16.47], [9.088, 4.447, 26.692], [11.184, 3.247, 18.709], [7.619, 1.072, 25.28], [3.072, 6.664, 23.852], [8.48, 7.928, 17.762], [7.85, 2.886, 27.174], [10.481, 6.18, 26.704], [5.006, 1.074, 25.33], [5.207, 6.162, 27.215], [4.671, 8.336, 23.259], [3.881, 1.27, 26.977], [8.692, 5.433, 22.674], [3.126, 10.406, 20.712], [9.685, 8.835, 15.592], [3.606, 9.928, 23.488], [1.538, 9.558, 14.458], [1.949, 3.591, 16.396], [3.329, 8.622, 12.133], [8.679, 2.528, 19.312], [2.181, 2.238, 13.46], [2.289, 1.337, 17.951], [0.273, 6.918, 13.735], [6.387, 2.55, 21.74], [7.968, 7.855, 19.353], [0.621, 8.171, 15.073], [4.232, 2.235, 15.649], [10.111, 0.764, 18.089], [7.503, 3.811, 21.049], [3.632, 7.683, 21.505], [5.596, 4.268, 18.614], [1.088, 0.954, 13.616], [7.411, 1.024, 21.071], [8.57, 0.788, 19.266], [8.543, 9.491, 20.121], [1.884, 6.138, 19.99], [5.787, 2.652, 19.384], [0.783, 1.317, 15.626], [7.48, 8.424, 14.123], [5.59, 5.505, 19.823], [10.1, 1.007, 22.704], [9.814, 5.884, 11.345], [9.591, 4.171, 14.162], [4.804, 1.641, 21.494], [9.605, 3.466, 16.925], [5.986, 7.542, 16.629], [2.322, 4.72, 22.091], [2.334, 2.223, 20.888], [7.408, 0.491, 18.114], [8.596, 4.204, 15.529], [10.412, 4.316, 20.821], [4.695, 4.69, 16.949], [4.766, 10.495, 18.749], [8.019, 6.04, 15.633], [3.58, 3.766, 15.793], [1.563, 5.165, 12.218], [5.308, 4.231, 21.991], [6.545, 7.134, 15.116], [0.789, 1.948, 17.321], [1.374, 7.206, 18.48], [8.328, 6.104, 19.876]]}, "run_times": ["melt and quench of 2 cells with the learned potential PET-MAD, 64 runs (192 atoms): 2,609 to 7,186 s each on 4 vCPUs (AMD EPYC, Intel Xeon).", "r²SCAN relaxation, 127 runs (192 atoms): 134 to 1,825 s each on 16 vCPUs (AMD EPYC, Intel Xeon).", "HSE06 single point, 4 runs (192 atoms): 673 to 874 s each on 16 vCPUs (AMD EPYC)."]}